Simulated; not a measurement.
{"formula": "Sr2FeGa3", "space_group": "P6_3/mmc", "property": "optical response and colour of a metal", "method": {"name": "r²SCAN", "program": "dft", "known_error": "In our tests on 21 metals, its reflectance near 633 nm missed the measured one by 4 percentage points in the median, but by 19 to 28 in copper, TiN and AuAl₂, and in an earlier test by 38 in VN."}, "notes": ["The spectrum is that of independent particles, without local fields or spin–orbit coupling. The free electrons' damping isn't calculated, but taken as 0.1 eV. The transitions between bands are smeared by 0.1 eV, and their lifetimes, which would smooth peaks and dips, are left out.", "A reflectance is a flat surface's at normal incidence, and the colour is that of its mirror reflection in daylight. They and ε are means over polarisations. The film is free-standing and has that mean ε, and the sunlight is AM1.5G. The sphere is far smaller than the wavelength, and a value for a range is a mean over photon energy. The dip is the lowest clear local minimum from 390 to 750 nm, and its place is only rough.", "These are the figures of the magnetic order that is given, and can change much with that order. The plasma energy and colour can be far off if the moments are false.", "The lowest plasmon is taken as the first energy at which ε₁ rises through zero with an ε₂ under 2, or under 5 if that zero is sharp. The strongest peak of energy loss can lie far higher. Over 8 eV ε₁ often grazes zero, so the plasmon can be many eV wide, and another zero could have counted. Its energy hasn't been tested against measurement.", "The remaining notes are on the crystal's structure and ground state.", "r²SCAN puts the magnetic metals Cr, Fe and Co too low in energy beside many of their compounds, so one that has been made can seem unstable, most of all where that element is among its competing phases.", "r²SCAN can give a metal moments that are too large, or that the real one lacks, and can choose the wrong order."], "caution": "The crystal's structure or ground state is in some doubt; see the notes after the results.", "values": {"unscreened_plasma_energy_of_free_electrons_eV": 2.22, "least_unscreened_plasma_energy_over_polarisations_eV": 1.82, "polarisation_of_plasmon_and_onset": "along c", "lowest_plasmon_eV": 12.5, "interband_onset_eV": null, "reflectance_percent": {"450 nm": 44, "550 nm": 53, "633 nm": 59, "650 nm": 61}, "permittivity_at_633_nm": {"ε1": -7.0, "ε2": 15}, "dip_in_reflectance": {"wavelength_nm": 440, "reflectance_percent": 43}, "interband_ε2": {"0.5 eV": 48, "0.75 eV": 49, "1 eV": 52, "1.25 eV": 38, "1.5 eV": 31, "2 eV": 15, "3 eV": 11, "5 eV": 6.6}, "plasmonic_quality_−ε1/ε2_at_633_nm": 0.47, "colour_CIELAB": {"L*": 78, "a*": 2, "b*": 9, "C*": 9}, "sunlight_absorbed_by_an_opaque_piece_percent": 41, "daylight_through_a_10_nm_film_percent": 34, "width_of_hyperbolic_range_eV": 0.0, "absorption_of_a_small_sphere_in_water_um2_per_um3": {"400 to 700 nm": 21, "700 to 1350 nm": 4.3}, "mean_interband_ε2_from_800_to_2500_nm": 45}, "structure": {"cell": {"a": 6.092, "c": 8.421}, "sites": [["Sr", "4f", "1/3", "2/3", 0.0479], ["Fe", "2a", 0, 0, 0], ["Ga", "6h", 0.8549, 0.7098, 0.25]], "relaxed_in": "r²SCAN", "starting_structure": "a guess, made by putting other elements into a known structure and scaling its cell"}, "ground_state": {"method": "r²SCAN", "program": "dft", "energy_above_hull_meV_per_atom": 192, "magnetic_order": "antiferromagnetic", "kind_of_order_is_decided_in_this_method": false}, "notes_on_the_results": {"notes": ["The free electrons' plasma energy is 2.22 eV (1.8 across c and 2.9 along c). The plasmon is given for light polarised along c, where the crystal conducts best. That polarisation's ε₁ first rises through zero at 0.35 eV, but with an ε₂ of 41 that is too damped to count as a plasmon. The lowest zero that is sharp, or has little loss, is the plasmon at 12.50 eV.", "Up to 8 eV, the mean ε₂ of the transitions between bands has a local peak of 55 at 0.6 eV. For light polarised along c, the ε₂ of the transitions between bands is already over 1 at 0.3 eV, the lowest energy that is looked at, so no onset is given. A clear window, in which it stays under 1 just above the plasmon, is looked for only where the plasmon lies under 5 eV.", "At 633 nm, by axis, ε is −8.8 + 18i across c and −3.5 + 9.2i along c. Depending on the polarisation, it reflects 63% across c and 50% along c, a contrast of 13 points.", "The absorption of a small sphere of it in water has no strong, clear peak between 0.5 and 5 eV, but rises to 74 μm² per μm³ by 5 eV. The sphere's plasmon needs ε₁ near −3.5 and a small ε₂.", "From 2.82 eV to 3.69 eV, ε₁ is negative for one polarisation and positive for another, and that is the widest of several such stretches. But to count as hyperbolic it has to be larger in size than ε₂ in both, and no such range is 0.05 eV wide. Within that stretch it comes nearest at 3.39 eV, where ε is −3.3 + 10i across c and 3.0 + 9.1i along c.", "The remaining notes are on the crystal's structure and ground state.", "The magnetic order is undecided, since the lowest states are too close to rank with confidence."]}, "run_times": {"this_property": ["r²SCAN single point with independent-particle optics (12 atoms, 384 k-points, 185 bands, k·p interpolation between the k-points, spin-polarised): 89 s on 16 vCPUs (AMD EPYC)."]}}